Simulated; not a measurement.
{"step": "Si–H + H₂O → Si–OH + H₂", "site": "a dangling bond on Si, backed by three O", "place": "2.6 Å into the amorphous SiO₂ from interface 1, Si(001) under SiO₂", "stack": "SiO₂ on Si(001) (model 2)", "series": ["a molecule that takes the H off one passivated site (at H141, a dangling bond on Si, backed by three O) in a stack of SiO₂ on Si(001) (model 2), by the molecule", "water at one passivated site (at H141, a dangling bond on Si, backed by three O) in a stack of SiO₂ on Si(001) (model 2), by the passivant", "the step X–H + H₂O → X–OH + H₂ (X is the site's own atom), at the dangling bonds in a stack of SiO₂ on Si(001) (model 2)"], "model": "The clean cell has 257 atoms and is 12.2 × 12.2 Å in the plane. It repeats 18 Å of Si and 12 Å of amorphous SiO₂, with no vacuum. In the plane the Si has r²SCAN's lattice constant (a = 5.444 Å). The film is one small, fully bonded network of about 2.2 g/cm³, which stands in for the glass. The channel's atoms with one, two and three bonds to O number 5, 4 and 3 at interface 1, and 3, 4 and 5 at interface 2. The cell is one of 48 networks that were annealed by switching bonds under a model of springs, with six H atoms on chosen sorts of site. The learned potential PET-MAD relaxed the lowest, and r²SCAN chose among eight for a low energy, a clean gap, a small field in the channel and a usual density. The cell was aged until 47 anneals and pushes with PET-MAD proposed nothing that r²SCAN put 0.01 eV lower. r²SCAN then relaxed its atoms and its period. A real interface has many local structures, and this is only one.", "method": "Plane-wave PAW DFT in our DFT code, with waves that fade out about a cutoff of 510 eV and end at 561, the one k-point (¼, ¼, ¼) and 0.01 eV of Gaussian smearing. A model of springs sketched routes for this step, with its possible partners and the sides from which they meet. A learned potential followed those, and proposed 2 routes. The meta-GGA r²SCAN took a single point at each one's top, and relaxed the ends of each, with all atoms free in a fixed lattice. It ran a climbing-image nudged elastic band of five inner images on 2 of them, and the one with about the lowest top is given, with a preference for the named bonds and for low ends. The screened hybrid HSE06 then relaxed that route's ends and band again. The values in the double range-separated hybrid HISS are single points on HSE06's structures. The values in r²SCAN+rVV10 and the GGA RPBE are single points on r²SCAN's structures. The periodic images of each stage's fitted dipole are removed by this study's own model of layered dielectrics. Every functional's start, top and end were solved with a search for lower electronic states. This is one step at one site of one model, and another mechanism can be lower. The energies have no vibrations, tunnelling or temperature.", "known_errors": "Against 10 measured activation energies of H₂'s reaction with dangling bonds and of the H's loss, with zero-point terms, HSE06 was 0.35 eV off on average (16% of their size). That missed our marks, but beat predicting no change between like cases. The others' mean misses were: HISS 0.36 eV (17%), r²SCAN 0.39 eV (18%). At the Si and Ge of a channel, its barriers counted from H₂ in the gas were on average 0.33 eV too low (21%), and its energies to free an H atom 0.48 eV too high (18%). Some of the measured barriers count from H₂ dissolved in the oxide, which could move that first error by 0.1 eV (6%) either way. Those are all in Si, SiGe, SiC or SiO₂, and no other material's, passivant's or step's energy was checked. In 162 cases drawn at random, a wider search from another seed found a top over 0.1 eV lower in r²SCAN for 11, by up to 1.05 eV (65% of its barrier). In 124 cases, VASP's r²SCAN barrier on the same structures differed by 0.01 eV on average (0.9%).", "notes": ["In r²SCAN another route's end, with the products placed otherwise, lies 0.08 eV under this one's, so the barrier from there is that much higher."], "conventions": "The reaction energy is the end's less the start's. Each is this route's own local minimum, with the reactants or the products side by side, and their lowest form can lie well under it. Atoms keep their numbers in the clean stack, but for added ones and the site's own H, which follow those, and z runs across the layers. Each near atom is given in one periodic image, so a bond may cross the cell's edge. An IAO charge is an atom's charge in our DFT code's intrinsic atomic orbitals.", "bonds_in_HSE06": {"broken": ["Si140–H258", "O259–H261"], "formed": ["Si140–O259", "H258–H261"]}, "barrier_eV": {"HSE06": 1.89, "HISS": 1.94, "r²SCAN": 1.8, "r²SCAN+rVV10": 1.78, "RPBE": 2.16}, "reverse_barrier_eV": {"HSE06": 2.55, "HISS": 2.71, "r²SCAN": 2.59, "r²SCAN+rVV10": 2.58, "RPBE": 2.55}, "reaction_energy_eV": {"HSE06": -0.67, "HISS": -0.77, "r²SCAN": -0.78, "r²SCAN+rVV10": -0.79, "RPBE": -0.39}, "eV over the neutral passivated site alone and H₂O in the gas": {"start": {"HSE06": -0.12, "HISS": -0.14, "r²SCAN": -0.28, "r²SCAN+rVV10": -0.46, "RPBE": 0.09}, "top": {"HSE06": 1.77, "HISS": 1.8, "r²SCAN": 1.52, "r²SCAN+rVV10": 1.32, "RPBE": 2.24}, "end": {"HSE06": -0.78, "HISS": -0.91, "r²SCAN": -1.07, "r²SCAN+rVV10": -1.26, "RPBE": -0.31}}, "agreement_of_the_functionals": {"spread_of_the_barrier": "0.38 eV, or 20% of HSE06's barrier", "all_give_the_reaction_energy_one_sign": true}, "paths": {"HSE06": {"distance_along_it_angstrom": [0.0, 2.0, 4.43, 6.96, 9.35, 12.31, 15.79], "uncorrected_energy_eV": [0.0, 0.05, 0.14, 0.57, 1.89, -0.44, -0.67], "lengths_angstrom": {"Si140–H258": [1.46, 1.46, 1.46, 1.47, 1.7, 3.59, 5.54], "Si140–O259": [4.73, 4.25, 2.93, 2.15, 1.78, 1.61, 1.61], "H258–H261": [4.22, 3.24, 2.86, 2.36, 1.13, 0.74, 0.74], "O259–H261": [0.96, 0.96, 0.96, 0.97, 1.12, 2.46, 4.97]}}, "r²SCAN": {"distance_along_it_angstrom": [0.0, 2.72, 5.33, 8.45, 10.62, 12.78, 15.22], "uncorrected_energy_eV": [0.0, 0.12, 0.34, 1.8, -0.46, -0.59, -0.79], "lengths_angstrom": {"Si140–H258": [1.47, 1.46, 1.46, 1.7, 3.05, 4.28, 5.57], "Si140–O259": [4.8, 2.96, 2.4, 1.79, 1.61, 1.61, 1.61], "H258–H261": [4.27, 2.54, 2.51, 1.14, 0.74, 0.74, 0.74], "O259–H261": [0.96, 0.96, 0.97, 1.12, 2.25, 3.18, 4.99]}}}, "hydrogen's_vibrations_in_r²SCAN": {"moving_atoms_with_all_others_held": ["H258", "H261"], "harmonic_modes_per_cm": {"start": [368, 821, 837, 1140, 2282, 3691], "top": ["1053i", 701, 1086, 1236, 1727, 2129], "end": [112, 196, 239, 363, 485, 4432]}, "zero_point_energy_to_add_eV": {"barrier": {"H": -0.14, "D": -0.099}, "reverse_barrier": {"H": 0.065, "D": 0.046}, "reaction_energy": {"H": -0.205, "D": -0.145}}}, "rates": {"about": "Estimates as (kT/h) exp(−barrier/kT), with any zero-point term above, and with no entropy or tunnelling. They are for atoms that already lie as at that end, so the supply of a reactant isn't in them. A barrier under 0.15 eV has none, nor has a path with no top between its ends, or an end that is held or that lies over a dip. The isotope ratio is from the harmonic partition functions of the modes above. An error of 0.1 eV is a factor of 18 at 125 °C, and of 6 at 400 °C.", "forward at 125 °C": {"log10_per_second": {"HSE06": -9.2, "HISS": -9.9, "r²SCAN": -8.1, "r²SCAN+rVV10": -7.8, "RPBE": -12.7}, "spread_in_decades": 4.9, "rate_over_that_with_D_for_every_moving_H": 4.0}, "forward at 400 °C": {"log10_per_second": {"HSE06": 0.0, "HISS": -0.3, "r²SCAN": 0.7, "r²SCAN+rVV10": 0.9, "RPBE": -2.0}, "spread_in_decades": 2.9, "rate_over_that_with_D_for_every_moving_H": 2.5}, "reverse at 125 °C": {"log10_per_second": {"HSE06": -20.2, "HISS": -22.2, "r²SCAN": -20.7, "r²SCAN+rVV10": -20.6, "RPBE": -20.2}, "spread_in_decades": 2.0, "rate_over_that_with_D_for_every_moving_H": 1.5}, "reverse at 400 °C": {"log10_per_second": {"HSE06": -6.4, "HISS": -7.6, "r²SCAN": -6.7, "r²SCAN+rVV10": -6.7, "RPBE": -6.4}, "spread_in_decades": 1.2, "rate_over_that_with_D_for_every_moving_H": 1.7}}, "electrons_in_HSE06": {"gap of Si, eV": 1.13, "start": {"iao_charges": {"H258": -0.18, "O259": -0.8, "H260": 0.39, "H261": 0.4, "Si140": 1.57}}, "top": {"iao_charges": {"H258": -0.27, "O259": -0.72, "H260": 0.43, "H261": 0.33, "Si140": 1.68}, "localised orbitals over the valence edge of Si": [{"eV": -2.81, "spin": "both", "filling": 1.0, "largest_shares": {"H258": 0.16, "O224": 0.06, "O259": 0.05, "H261": 0.03}}]}, "end": {"iao_charges": {"H258": -0.01, "O259": -0.84, "H260": 0.4, "H261": 0.0, "Si140": 1.83}}}, "ends_in_HSE06": {"start": [{"atom": "H258", "bonds_angstrom": {"Si140": 1.465}}, {"atom": "O259", "bonds_angstrom": {"H260": 0.959, "H261": 0.96}, "bond_angles_degrees": [104.8]}, {"atom": "H260", "bonds_angstrom": {"O259": 0.959}}, {"atom": "H261", "bonds_angstrom": {"O259": 0.96}}, {"atom": "Si140", "bonds_angstrom": {"H258": 1.465, "O244": 1.608, "O224": 1.612, "O200": 1.62}, "bond_angles_degrees": [106.9, 107.7, 108.7, 109.8, 111.3, 112.4]}], "end": [{"atom": "H258", "bonds_angstrom": {"H261": 0.742}}, {"atom": "O259", "bonds_angstrom": {"H260": 0.96, "Si140": 1.608}, "bond_angles_degrees": [121.2]}, {"atom": "H260", "bonds_angstrom": {"O259": 0.96}}, {"atom": "H261", "bonds_angstrom": {"H258": 0.742}}, {"atom": "Si140", "bonds_angstrom": {"O224": 1.606, "O244": 1.606, "O259": 1.608, "O200": 1.619}, "bond_angles_degrees": [107.4, 108.5, 108.7, 110.1, 110.7, 111.3]}]}, "near_atoms_in_HSE06_angstrom": {"start": {"H261": [-0.62, -4.27, 0.42], "O259": [0.09, -4.42, -0.2], "H258": [-0.47, -0.14, -0.4], "H260": [0.72, -3.71, -0.03], "Si140": [-0.28, -0.01, -1.85], "O200": [1.24, -0.42, -2.22], "O204": [-1.06, 1.4, 1.97], "O194": [1.26, 0.07, 2.37], "O250": [-0.2, -2.0, 1.95], "O224": [-0.5, 1.51, -2.36], "Si130": [1.32, -1.55, 2.2], "O244": [-1.34, -0.94, -2.62], "O240": [2.28, -1.95, 0.95], "O245": [-2.7, -1.28, 1.77], "O189": [1.92, 2.41, -1.94], "Si158": [-1.68, -2.26, 2.52], "Si161": [0.5, 2.74, -2.63], "O201": [3.95, 0.86, -1.1], "Si157": [2.09, -0.99, -3.47], "H134": [-1.36, -3.4, -2.33], "Si146": [-2.39, -1.04, -3.85], "O236": [4.38, -1.64, -0.55], "O216": [-0.18, 4.7, 0.74], "O203": [-2.04, -3.79, 2.11], "O225": [2.59, -3.98, -1.9], "O235": [3.88, 3.39, -0.56], "O239": [4.73, -2.14, 2.01], "O222": [3.9, -4.01, 0.31], "O249": [4.2, 1.09, 4.01], "O246": [-2.11, 5.49, -0.93], "Si144": [-2.37, -5.06, 3.05], "O184": [4.73, 3.51, 2.79], "Si160": [5.14, 2.44, 3.94]}, "top, those over 0.1 Å from the start": {"H261": [0.0, 0.0, 0.0], "O259": [-0.77, -0.73, -0.37], "H258": [0.51, 0.85, -0.52], "H260": [-0.77, -1.68, -0.2], "Si140": [-0.14, 0.02, -1.86], "O200": [1.34, -0.56, -2.23], "O224": [-0.45, 1.46, -2.56], "O244": [-1.15, -0.9, -2.77], "O245": [-2.67, -1.26, 1.88], "O189": [1.97, 2.39, -2.05], "Si157": [2.21, -1.0, -3.52], "H134": [-1.51, -3.36, -2.29]}, "end, those over 0.1 Å from the start": {"H261": [4.13, 0.91, 1.08], "O259": [-0.53, -0.07, -0.31], "H258": [3.8, 0.84, 1.74], "H260": [-0.55, -0.91, 0.16], "O204": [-1.14, 1.43, 2.09], "O201": [3.96, 0.87, -1.21]}}, "other_routes_in_r²SCAN": ["Its top lies 0.00 eV over the given one's."], "run_times": ["r²SCAN relaxation in our DFT code (257 atoms): 65 s on 16 vCPUs (AMD EPYC).", "r²SCAN single point with a search for lower states in our DFT code, 4 runs (257 to 260 atoms): 107 to 314 s each on 16 vCPUs (AMD EPYC).", "sketches of the reaction's routes from a model of springs: 3 s on 2 vCPUs (AMD EPYC).", "searches for saddles and their ends with a learned potential, and not DFT (260 atoms): 183 s on one shared H100.", "r²SCAN single point in our DFT code, 2 runs (260 atoms): 51 to 60 s each on 16 vCPUs (Intel Xeon).", "r²SCAN relaxation of a reaction's end in our DFT code, 4 runs (260 atoms): 112 to 296 s each on 16 vCPUs (AMD EPYC, Intel Xeon).", "r²SCAN elastic band in our DFT code, 2 runs (260 atoms): 1,447 to 2,223 s each on 16 vCPUs (AMD EPYC, Intel Xeon).", "HSE06 relaxation in our DFT code (257 atoms): 22 s on one H200.", "HSE06 single point with a search for lower states in our DFT code (257 atoms): 37 s on one H200.", "HSE06 relaxation of a reaction's end in our DFT code, 2 runs (260 atoms): 531 to 966 s each on 16 vCPUs (Intel Xeon, Intel Xeon 6975P-C).", "HSE06 elastic band in our DFT code (260 atoms): 7,815 s on 32 vCPUs (Intel Xeon).", "HSE06 single point with a search for lower states in our DFT code, 3 runs (260 atoms): 504 to 1,677 s each on 32 vCPUs (AMD EPYC, Intel Xeon).", "HISS single point with a search for lower states in our DFT code, 3 runs (260 atoms): 535 to 741 s each on 32 vCPUs (AMD EPYC, Intel Xeon).", "HISS single point with a search for lower states in our DFT code (257 atoms): 46 s on one H200.", "RPBE single point with a search for lower states in our DFT code, 4 runs (257 to 260 atoms): 77 to 91 s each on 16 vCPUs (AMD EPYC).", "r²SCAN+rVV10 single point with a search for lower states in our DFT code, 4 runs (257 to 260 atoms): 121 to 244 s each on 16 vCPUs (AMD EPYC, Intel Xeon).", "r²SCAN displacements of hydrogen in our DFT code, 3 runs (260 atoms): 404 to 1,199 s each on 16 vCPUs (AMD EPYC, Intel Xeon)."]}